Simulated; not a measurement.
{"formula": "SrY5S6", "space_group": "C2/m", "property": "relaxed structure and formation energy", "method": {"name": "r²SCAN", "program": "dft", "known_error": "On compounds other than oxides and halides in our tests, it missed measured formation enthalpies by 0.06 eV per atom and volumes by 1.6% on average. Its competing phases and elements may have used any of our builds. Put on one zero, their energies agreed within 0.13 meV per atom in nine of ten, but about one magnetic run in fifty ended in another state."}, "notes": ["A learned potential took the relaxation's first steps, and DFT finished it. No distortion of lower symmetry was looked for, except any that an order of spins or orbitals brings, so the crystal may be unstable against one.", "The hull is built from a list of measured and predicted phases of these elements, in the same method. Most of those were relaxed by a learned potential and then loosely by DFT, which in a few left the potential's cell as it was.", "In our tests the cohesive energies of 22 transition metals missed by 0.4 eV per atom on average, and a compound carries its elements' errors in proportion.", "The states at the Fermi level are averaged over about 0.1 eV.", "A label such as Y1 counts that element's sites, in the structure's order.", "The formation energy is relative to fcc Sr (ferromagnetic in r²SCAN, unlike the real metal; the moments lower that metal by about 8 meV per Sr atom), hcp Y (ferromagnetic in r²SCAN, unlike the real metal; the moments lower that metal by about 40 meV per Y atom) and orthorhombic S₈.", "Our list of phases has no other structure of this formula, so none was compared."], "structure": {"cell": {"a": 6.847, "b": 11.867, "c": 6.862, "beta": 109.52}, "sites": [["Sr", "2a", 0, 0, 0], ["Y", "2d", 0, 0.5, 0.5], ["Y", "4g", 0, 0.3337, 0], ["Y", "4h", 0, 0.162, 0.5], ["S", "4i", 0.2579, 0, 0.7475], ["S", "8j", 0.2431, 0.3286, 0.7426]], "relaxed_in": "r²SCAN", "before_relaxation": {"source": "a calculated one from the Alexandria database", "space_group": "C2/m", "cell": {"a": 6.858, "b": 11.896, "c": 6.886, "beta": 109.41}, "sites": [["Sr", "2a", 0, 0, 0], ["Y", "2d", 0, 0.5, 0.5], ["Y", "4g", 0, 0.3329, 0], ["Y", "4h", 0, 0.1627, 0.5], ["S", "4i", 0.2583, 0, 0.7477], ["S", "8j", 0.243, 0.3289, 0.7424]]}}, "values": {"formation_energy_eV_per_atom": -2.27, "energy_above_hull_meV_per_atom": 27, "cohesive_energy_eV_per_atom": 5.61, "band_gap_eV": 0.0, "states_at_fermi_level_per_eV_per_atom": 0.4, "unenhanced_sommerfeld_coefficient_mJ_per_K2_per_mol_of_atoms": 0.94, "density_g_per_cm3": 4.58, "volume_Å3_per_atom": 21.89, "magnetic_order": "none", "dimensions_of_bonding": 3, "is_polar": false, "nearest_neighbours_Å": {"Y–S": 2.74, "Sr–S": 2.86}, "neighbours": {"Sr": "6 S (2 at 2.86 and 4 at 2.88 Å) [SrS₆ octahedron]", "Y1": "6 S (2 at 2.74 and 4 at 2.80 Å) [YS₆ octahedron, angles 87 to 93°]", "Y2": "6 S (2 at 2.78 and 4 at 2.80 Å) [YS₆ octahedron]", "Y3": "6 S (2 at 2.76, 2 at 2.77 and 2 at 2.80 Å) [YS₆ octahedron]", "S1": "5 Y (1 at 2.74, 2 at 2.77 and 2 at 2.78 Å) and 1 Sr at 2.86 Å", "S2": "5 Y (1 at 2.76 and 4 at 2.80 Å) and 1 Sr at 2.88 Å"}, "shortest_distances_of_other_pairs_Å": {"Y–Y": 3.85, "Sr–Y": 3.93}, "lowest_mixture_of_other_formulas": [{"formula": "YS", "space_group": "Fm-3m", "share_of_atoms": 0.833, "formation_energy_eV_per_atom": -2.264, "structure_is_from": "the Materials Project"}, {"formula": "SrS", "space_group": "Fm-3m", "share_of_atoms": 0.167, "formation_energy_eV_per_atom": -2.464, "structure_is_from": "the Materials Project"}], "energy_above_that_mixture_meV_per_atom": 27}, "notes_on_the_results": {"notes": ["Through its 6 S, Sr shares edges with 12 Y, and corners with 6 Y. Through their 6 S, Y1 and Y3 each share edges with 2 Sr and 10 Y, and corners with 2 Sr and 4 Y (Y–S–Y 176 to 177°). Through its 6 S, Y2 shares edges with 3 Sr and 9 Y, and corners with 6 Y (Y–S–Y 176 to 177°).", "No lower state came from starting with parallel spins."]}, "run_times": {"relaxation_and_ground_state": ["The learned potential PET-MAD, first guess at the structure, which DFT may not use (12 atoms): 12 s on 4 vCPUs (AMD EPYC).", "r²SCAN single point, 2 runs (12 atoms): 6 s (5×5×5 k-mesh, light settings) and 14 s (32 k-points, spin-polarised) on 4 vCPUs (AMD EPYC).", "r²SCAN single point, 3 runs (12 atoms): from 7 s (5×5×5 k-mesh, spin-polarised, light settings) to 10 s (360 k-points) on 16 vCPUs (AMD EPYC), summing to 25 s.", "r²SCAN relaxation, 2 runs (12 atoms, 4 steps): 9 s (160 k-points) and 15 s (360 k-points) on 16 vCPUs (AMD EPYC).", "r²SCAN single point with band energies (12 atoms, 192 k-points, bands at 272 k-points): 11 s on 16 vCPUs (AMD EPYC).", "Together these used 18 vCPU-minutes."]}}